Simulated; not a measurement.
{"material": "amorphous C₅₁Si₃₁N₁₈ at 2.903 g/cm³", "nominal_atomic_percent": {"C": 51.0, "N": 18.0, "Si": 31.0}, "how_its_cells_were_made": "Learned potentials (NEPs) cooled 6 melts of about 100 atoms (starting temperature 4400 to 4800 K) at 9.6 to 39 K/ps, at the stated density. Of several coolings of each, the amorphous one of lowest energy was annealed by the learned potential PET-MAD. The amorphous ones were 6 from NEP89. VASP, in r²SCAN+rVV10 without spin, then relaxed each glass's atoms at 0 K. Springs hindered gas molecules from forming while it was hot. The density is an input. So fast a quench leaves far more dangling bonds than a real film has, and the composition may really crystallise or unmix.", "cell": "Number 2 of 6. One cell's values scatter about the glass's.", "atoms_in_the_cell": {"C": 51, "N": 18, "Si": 31}, "structure": {"method": "A learned potential's quench, last relaxed in r²SCAN+rVV10 by our DFT code.", "cubic_cell_side_angstrom": 9.975, "positions_angstrom": {"C": [[5.93, 4.99, 0.2], [1.5, 6.14, 2.69], [7.66, 0.36, 9.45], [0.1, 8.64, 6.39], [8.16, 0.29, 2.04], [7.43, 0.83, 0.9], [9.64, 8.99, 0.4], [3.94, 3.1, 5.25], [8.53, 3.18, 2.8], [1.4, 0.78, 8.57], [6.39, 5.35, 2.65], [6.16, 2.6, 2.11], [9.1, 9.95, 9.3], [9.27, 1.59, 7.33], [4.88, 2.36, 2.72], [0.67, 3.39, 4.08], [9.37, 7.41, 6.07], [4.45, 2.44, 6.39], [0.09, 8.97, 3.06], [6.64, 5.67, 1.35], [5.85, 1.87, 6.34], [8.77, 7.91, 1.21], [4.38, 4.7, 0.34], [2.6, 8.98, 1.7], [1.69, 6.77, 9.46], [9.76, 9.72, 5.54], [4.28, 6.18, 8.07], [0.95, 8.4, 7.69], [3.89, 7.32, 7.13], [4.14, 1.43, 2.02], [9.23, 9.23, 1.81], [9.26, 2.83, 3.96], [0.39, 3.56, 9.47], [2.16, 4.95, 1.76], [4.73, 3.24, 3.99], [8.78, 1.85, 4.87], [3.7, 4.78, 7.95], [1.81, 9.29, 8.59], [9.33, 3.46, 1.68], [7.49, 1.09, 4.51], [3.65, 4.91, 1.57], [9.36, 9.55, 4.09], [3.45, 2.52, 9.22], [7.14, 3.06, 2.92], [9.86, 0.72, 8.42], [8.22, 0.36, 3.49], [6.47, 1.98, 0.79], [9.75, 1.22, 5.86], [3.78, 3.99, 9.08], [9.03, 3.47, 0.33], [1.05, 7.09, 8.14]], "N": [[5.64, 8.18, 2.08], [1.9, 5.6, 5.67], [1.49, 1.83, 1.6], [4.73, 9.68, 9.42], [7.24, 3.51, 8.08], [9.08, 5.84, 3.52], [6.44, 7.66, 9.43], [1.76, 2.93, 6.79], [9.48, 4.62, 6.88], [6.9, 7.32, 4.66], [4.34, 6.42, 4.17], [6.78, 9.06, 6.94], [2.38, 0.95, 4.21], [7.17, 4.45, 5.28], [2.49, 8.26, 4.66], [3.37, 0.22, 6.69], [5.0, 9.35, 4.65], [7.18, 6.21, 7.35]], "Si": [[2.54, 0.78, 2.46], [4.69, 4.99, 3.2], [3.22, 6.91, 5.45], [5.46, 7.84, 3.86], [0.17, 3.25, 7.65], [6.53, 2.9, 4.68], [6.98, 7.47, 1.08], [1.45, 8.52, 0.23], [0.92, 5.26, 0.29], [7.56, 7.57, 6.27], [7.33, 1.83, 7.66], [4.68, 1.4, 0.25], [7.22, 3.52, 9.81], [6.42, 9.19, 8.68], [9.65, 6.33, 1.92], [1.13, 3.37, 2.28], [0.67, 5.33, 4.17], [6.04, 6.19, 8.61], [0.36, 6.1, 6.78], [1.39, 2.06, 5.16], [6.24, 0.21, 5.61], [1.75, 8.0, 3.09], [2.95, 1.74, 7.54], [1.66, 2.1, 9.87], [7.46, 5.74, 4.1], [3.49, 8.93, 7.85], [2.9, 4.2, 6.33], [7.72, 4.67, 6.88], [4.3, 8.5, 0.97], [3.53, 6.63, 9.71], [3.33, 9.72, 5.04]]}}, "density": {"method": "It's an input.", "g_per_cm3": 2.9}, "pressure": {"method": "The static pressure at that density, in r²SCAN+rVV10 by our DFT code.", "known_error": "It was within 1.5 GPa of VASP's in 19 films. It depends on the quench, and isn't a prediction of a deposited film's stress.", "gpa": -3.9}, "thermal_conductivity": {"method": "Calculated by the harmonic theory of Allen and Feldman, in r²SCAN+rVV10 without spin, by our plane-wave PAW DFT code. That relaxed the cell's atoms again at its volume, to 0.003 eV/Å, and found its force constants by perturbation theory, at 500 eV and the k-point (¼, ¼, ¼). They were interpolated to 4×4×4 wavevectors, with the long-ranged forces of the Born charges. A mode's diffusivity sums its couplings to the others by the heat flux, and we gave that sum's delta function a Gaussian's standard deviation of 2 meV, which is four spacings of the lower half of the modes. The modes have Bose–Einstein statistics, and the structure is frozen at every temperature. Anharmonicity, the long free paths of sound waves, any electrons' heat and a film's interfaces are left out.", "known_error": "It failed its check, and can read far too low. For 17 films of silicon nitride, silicon and carbon at room temperature, it gave a median 0.7 of the measured value, and 0.4 to 1.0 for eight in ten. It told them apart no better than one constant does. Hydrogenated silicon came out at a third of the measured value, and a bulk diamond-like carbon at under a tenth. Three carbon films read 0.8 to 1.5 at room temperature, and 0.4 to 0.9 at 100 K.", "cautions": ["Some of these results are doubtful; see the notes after them."], "at_300_k_w_per_m_k": 1.43, "along_x_y_and_z_at_300_k_w_per_m_k": [1.31, 1.36, 1.62], "by_temperature_w_per_m_k": {"100 K": 0.505, "150 K": 0.843, "200 K": 1.1, "250 K": 1.29, "300 K": 1.43, "400 K": 1.61, "500 K": 1.71, "600 K": 1.77}, "notes_on_the_results": {"cautions": ["In this cell, halving or doubling the Gaussian changes the value at 100 K by 24%."]}}, "dielectric_response": {"method": "Perturbation theory in r²SCAN+rVV10 by our DFT code, on a shifted 2×2×2 mesh, with the ions' part from the harmonic modes at Γ. One soft mode can dominate that part in a cell.", "known_error": "These weren't checked against measurements, and defect levels in a quenched cell's gap can inflate them. In 16 cells the electronic constant was a median 7% above that of a method in VASP, and the static one 11%.", "electronic_dielectric_constant": 8.87, "static_dielectric_constant": 13.7, "mean_born_charges_e": {"C": -0.89, "N": -2.94, "Si": 3.17}}, "run_times": ["r²SCAN+rVV10 relaxation, perturbation theory with a field and Allen–Feldman sums in our DFT code (100 atoms): 519 s on 16 vCPUs (AMD EPYC)."]}